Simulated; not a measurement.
{"formula": "Li4FeN2", "space_group": "P-1", "property": "band gap and magnetic moments under pressure", "method": {"name": "r²SCAN, from cells of slightly less and more volume with the shape and atoms relaxed, at 0 K", "program": "dft", "known_error": "In our tests of r²SCAN on nine mostly stiff crystals without moments, the gap's dE/d ln V was on average 1.0 eV from the measured one and its dE/dP 7 meV per GPa, though a soft crystal's error per GPa can be many times that, and those tests say nothing of a magnet's slopes."}, "notes": ["The remaining notes are on the crystal's structure and ground state.", "r²SCAN can choose the wrong magnetic order, or give one to a crystal that really has none.", "r²SCAN puts the magnetic metals Cr, Fe and Co too low in energy beside many of their compounds, so this crystal's energy above the hull may be too high."], "caution": "Some of these results are doubtful; see the notes after them.", "structure": {"cell": {"a": 5.173, "b": 5.768, "c": 6.706, "alpha": 89.96, "beta": 69.53, "gamma": 65.23}, "sites": [["Li", "2i", 0.0342, 0.3664, 0.3607], ["Li", "2i", 0.0845, 0.3395, 0.8597], ["Li", "2i", 0.1728, 0.9319, 0.0874], ["Li", "2i", 0.2212, 0.8885, 0.5591], ["Fe", "2i", 0.4843, 0.5044, 0.1783], ["N", "2i", 0.0961, 0.725, 0.3462], ["N", "2i", 0.14, 0.7069, 0.8381]], "relaxed_in": "r²SCAN", "starting_structure": "a calculated one from the Materials Project"}, "values": {"gap_slope_with_pressure_meV_per_GPa": -35.3, "gap_slope_with_log_volume_eV": 1.73, "least_direct_gap_slope_with_log_volume_eV": -0.13, "log_moment_slope_with_log_volume": 0.51, "hydrostatic_bulk_modulus_GPa": 48.9}, "ground_state": {"method": "r²SCAN", "program": "dft", "energy_above_hull_meV_per_atom": 103, "band_gap_eV": 0.74, "magnetic_order": "antiferromagnetic"}, "notes_on_the_results": {"notes": ["With 2% less and more volume (steps of 0.02 in ln V), and the shape and atoms relaxed, in the same magnetic order, the pressure changes by +1.01 and −0.94 GPa, which is a bulk modulus of 48.9 GPa. Each 1% of volume changes a by 0.46%, b by 0.29% and c by 0.28%, and the angles too.", "The r²SCAN gap changes by −35 meV when squeezed and by +34 meV when stretched, so dE/d ln V is 1.73 eV and dE/dP is −35.3 meV per GPa.", "The least direct gap changes by +3 meV when squeezed and by −2 meV when stretched, so its dE/d ln V is −0.13 eV and its dE/dP is 2.7 meV per GPa.", "The integral of the spin density's size, which is 0.47 μB per atom, changes by −1.03% when squeezed and by +0.99% when stretched, so d ln m/d ln V is 0.51.", "A slope of under 1 eV in the volume is within the method's error, so even its sign is unsure.", "The remaining notes are on the crystal's structure and ground state.", "The crystal's relaxation began in space group Immm with 7 atoms in the primitive cell, and didn't keep that symmetry.", "Against the structure on which the magnetic orders were first compared, the lowest one's relaxation strains the crystal by up to 9.1% and shifts atoms by up to 0.77 Å.", "Without a U, the gap in r²SCAN of a compound with moments on an open d shell can be several times too narrow."]}, "run_times": {"this_property": ["r²SCAN relaxation in a fixed cell, 11 runs (28 atoms, 120 k-points, spin-polarised): from 32 s (2 steps) to 69 s (4 steps) on 16 vCPUs (AMD EPYC), summing to 8.9 min.", "r²SCAN single point with band energies, 3 runs (28 atoms, 120 k-points, bands at 71 k-points, spin-polarised): 28 to 35 s each on 16 vCPUs (AMD EPYC), summing to 97 s.", "Together these used 2.8 vCPU-hours."]}}